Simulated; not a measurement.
{"title": "HCl breaking the Si–Ge back bond of (*Ge)₂(*SiCl)SiCl, on Si(100)-(2×1), with one Cl on each dimer atom", "sort": "cleavage of a back bond", "process": "chemical etching, by neutral molecules or atoms in a vacuum, with no ions, light or solvent", "equation": "(*Ge)₂(*SiCl)SiCl + HCl(g) → (*Ge)(*SiCl)SiCl₂ + *GeH", "notation": "A star marks an atom that is bound to the rest of the solid, a dot a dangling bond, and (g) one molecule or atom in the gas.", "surface": "Si(100)-(2×1), with one Cl on each dimer atom. Ge took the place of two of the Si atoms that bind the reacting atom to the solid.", "molecules": ["HCl, hydrogen chloride"], "series": [{"series": "A molecule breaks one of a surface atom's bonds (the proton's relay: none; the surface: Si(100)-(2×1), with one Cl on each dimer atom; the site: 1; the bond: to *Ge (a back bond); the atom's end groups: Cl; the atom's bonds to the solid: 3; the atom's replaced neighbours: 2 Ge)", "what_changes": "the etchant", "here": "HCl"}, {"series": "A molecule breaks one of a surface atom's bonds (the etchant: HCl; the proton's relay: none; the surface: Si(100)-(2×1), with one Cl on each dimer atom; the site: 1; the atom's end groups: Cl; the atom's bonds to the solid: 3; the atom's replaced neighbours: 2 Ge; the kind of bond: one to the solid)", "what_changes": "the bond", "here": "to *Ge (a back bond)"}, {"series": "A molecule breaks one of a surface atom's bonds (the etchant: HCl; the proton's relay: none; the surface: Si(100)-(2×1), with one Cl on each dimer atom; the site: 1; the atom's end groups: Cl; the atom's bonds to the solid: 3; the kind of bond: one to the solid)", "what_changes": "the atom's replaced neighbours, and where an atom has unlike bonds the one that breaks", "here": "2 Ge, bond to *Ge (a back bond)"}, {"series": "A molecule breaks one of a surface atom's bonds (the etchant: HCl; the proton's relay: none; the surface: Si(100)-(2×1), with one Cl on each dimer atom; the site: 1; the atom's end groups at first: Cl; the atom's replaced neighbours: 2 Ge; the kind of bond: one to the solid; the earlier steps' gas: Cl₂)", "what_changes": "the number of earlier steps on that atom, and where an atom has unlike bonds the one that breaks", "here": "0, (*Ge)₂(*SiCl)SiCl, bond to *Ge (a back bond)"}, {"series": "A molecule breaks one of a surface atom's bonds (the etchant: HX; the proton's relay: none; the surface: Si(100)-(2×1), with one X on each dimer atom; the site: 1; the bond: to *Ge (a back bond); the atom's end groups: X; the atom's bonds to the solid: 3; the atom's replaced neighbours: 2 Ge)", "what_changes": "the halogen X", "here": "Cl"}], "method": {"slab": "The slab was cut from the bulk crystal, with 7 atomic layers and an H-capped back. The lowest 2 layers and their H are held. For this record DFT relaxed all but the 32 held atoms of the slab's 80 (Ge₂Si₅₄H₁₆Cl₈), in a periodic cell of 10.87 by 10.87 Å at 90° (1.18 nm²) that is 27.5 Å high. The cell's sides and the held atoms' places were set beforehand, with our DFT code, another plane-wave PAW code.", "dft": "Plane-wave PAW DFT in VASP 6.6.1, with a cutoff of 500 eV, a 2×2 mesh of k-points shifted from Γ by 0.5 and 0.5 of a step, Gaussian smearing of 0.01 eV and a dipole correction. Each gas is one molecule in a box, at the same cutoff. The PAW datasets are VASP's Cl_h, Ge_d, H_GW and Si, whose projectors are applied in real space on slabs. Structures were converged on r²SCAN+rVV10's own forces, to 0.03 eV/Å unless a doubt says otherwise, by our optimiser, in which a learned potential only chooses the next point. Each energy is then a single point from a fresh start, with its total moment held at a whole number. Where a closed shell on a slab had orbitals that polarise easily, or a narrow gap, a start with opposed moments was tried too, and a triplet if that won, if the gap was narrow or, in r²SCAN+rVV10, if one atom had filled and empty levels close together. A molecule with a small gap was tried at other total moments. Other methods began from r²SCAN+rVV10's moments, and on a slab kept an open shell's total. The lowest state is given, and that search can miss a lower one. The values in HSE06-D3(BJ), rev-vdW-DF2 and RPBE are such single points on r²SCAN+rVV10's structures, and not those methods' own minima or saddles. RPBE has no dispersion term, so can put a state that dispersion binds, as it does a large adsorbed molecule, far too high. Short launches in RPBE start each run, seed its spins, and print the charges of r²SCAN+rVV10's orbitals, which they then hold still. Their energies and forces, of which VASP can warn, aren't used. HSE06's exact exchange is on VASP's coarser grid (PRECFOCK = Fast), which by an estimate puts about 1% of such cases off by 0.02 to 0.05 eV, or over 10% of a small value.", "search": "Paths were searched with the potential PET-MAD (PET-MAD-S 1.6, learned from r²SCAN without spin), with D3(BJ) added. From 2 choices of reacting atoms it relaxed 96 poses with the bonds half made, tried to climb from 2 of them to saddles, and drove the bonds from 10 other starts, and found 11 paths, repeats included. 4 of the lowest paths were then tried in DFT. The record gives one that runs downhill from the gas if there is one, and otherwise the lowest, preferring those without side reactions. Each saddle has a negative curvature in DFT, and was followed down on both sides. A lower path, or another reaction altogether, may exist. Any barrier between the gas and the path's start wasn't searched for in DFT. Beside those counts, a second search from 22 new starts, with another learned potential, offered DFT two further paths. The path that is given came from it. The lowest product was also sought by a second search, from new starts.", "zero_point_terms": "They are harmonic, from the vibrations of 10 atoms at and around the reacting bonds, with all the others held. DFT's are from central differences of 0.03 Å, which soften the turning of an X–H, so that a free H₂'s or HF's reads up to about 200i cm⁻¹. "}, "known_errors": ["Where 17 saddles from the same search were set against experiments, mostly for small molecules on silicon and metals, r²SCAN+rVV10's energy from the gas was off by 0.38 eV on average (70% of their mean size), and too low in 16. Against seven measured activation energies of eliminations from silanes, halodisilanes and germanes in the gas, r²SCAN+rVV10 with zero-point terms was off by 0.18 eV on average (8%), and missed our mark on the changes between like reactions (0.28 eV off, or about 100% of their mean size). On those molecules ωB97M-V (7%) and CCSD(T) (5%) met our marks. The highest step of one atom's removal didn't predict the measured activation energies of eight whole etches of Si and SiO₂, and missed our mark. Three of those, all by halogens or their atoms, had a stage for which no path to a stable product was found, and the other five were off by 0.8 eV on average (about 80%). These checks, and any counts of repeated searches, are from calculations in our DFT code, another code. The quickest 26 of 28 steps that were searched afresh in both codes had the same sort of outcome, though in one a search found only a part of the path. Their r²SCAN+rVV10 barriers and other energies differed by a mean 0.018 eV (under 2%), and by at most 0.05 eV but for two reaction energies (0.13 and 0.28 eV), whose searches probably found different products. The other 2 weren't compared.", "In a random 44 steps with a whole barrier, a harder search from another seed moved that by a mean 0.04 eV (3%), and lowered no highest saddle by over 0.05 eV, but in two it found only a barrier 0.3 or 0.5 eV (5 or 48%) higher. Of eight with a partial or stray path, it lowered one by 1.05 eV (75% of those barriers' mean). Of 11 with no barrier, it gave a saddle in one. ", "Energies are electronic ones, extrapolated to no smearing, with no zero-point, thermal or entropy terms and no spin–orbit coupling. They hold for this slab and coverage, and the slab's size wasn't varied for this case."], "reacting_bonds": {"mechanism_searched": "The reacting Si atom gains Cl, and the Ge atom from which it parts gains H.", "site_and_mechanism": "directly", "bonds_to_form": ["Si49–Cl81", "Ge41–H82"], "bonds_to_break": ["Cl81–H82", "Si49–Ge41"]}, "outcome": "One saddle was found on the path.", "values": [{"quantity": "barrier", "definition": "The energy of the saddle less that of the adsorbed complex. The path itself starts 0.38 eV above the latter, and no barrier between those two was calculated.", "eV": {"r²SCAN+rVV10": 1.69, "HSE06-D3(BJ)": 1.75, "rev-vdW-DF2": 1.53, "RPBE": 2.23}, "agreement": "The slab's 3 methods with dispersion span 0.22 eV, or 13% of r²SCAN+rVV10's value.", "zero_point_term_to_add_eV": {"r²SCAN+rVV10": -0.05}}, {"quantity": "saddle's energy from the gas", "definition": "The energy of the saddle less that of the reactants apart. It's negative where the saddle lies below the gas's level.", "eV": {"r²SCAN+rVV10": 1.52, "HSE06-D3(BJ)": 1.59, "rev-vdW-DF2": 1.38, "RPBE": 2.3}, "agreement": "The slab's 3 methods with dispersion agree on the sign, and span 0.21 eV, or 14% of r²SCAN+rVV10's value. RPBE, without dispersion, has the same sign as r²SCAN+rVV10.", "zero_point_term_to_add_eV": {"r²SCAN+rVV10": -0.03}}, {"quantity": "reverse barrier", "definition": "The energy of the saddle less that of the path's end.", "eV": {"r²SCAN+rVV10": 1.28, "HSE06-D3(BJ)": 1.27, "rev-vdW-DF2": 1.14, "RPBE": 1.25}, "agreement": "The slab's 3 methods with dispersion span 0.14 eV, or 11% of r²SCAN+rVV10's value.", "zero_point_term_to_add_eV": {"r²SCAN+rVV10": -0.08}}, {"quantity": "largest rise", "definition": "Each method's own largest rise from one state to a later one, between the reactants and the products, among the states that it calculated. In r²SCAN+rVV10 it's from the adsorbed complex to the saddle.", "eV": {"r²SCAN+rVV10": 1.69, "HSE06-D3(BJ)": 1.75, "rev-vdW-DF2": 1.53, "RPBE": 2.3}, "agreement": "The slab's 3 methods with dispersion span 0.22 eV, or 13% of r²SCAN+rVV10's value.", "zero_point_term_to_add_eV": {"r²SCAN+rVV10": -0.05}}, {"quantity": "adsorption energy", "definition": "The energy of the adsorbed complex less that of the reactants apart. It's negative where the gas binds, before it reacts. Only places near the reacting sites were searched.", "eV": {"r²SCAN+rVV10": -0.17, "HSE06-D3(BJ)": -0.16, "rev-vdW-DF2": -0.15, "RPBE": 0.07}, "agreement": "The slab's 3 methods with dispersion agree on the sign, and span 0.02 eV, or 12% of r²SCAN+rVV10's value. RPBE, without dispersion, has the opposite sign to r²SCAN+rVV10.", "zero_point_term_to_add_eV": {"r²SCAN+rVV10": 0.02}}, {"quantity": "reaction energy", "definition": "The energy of the path's end less that of the reactants apart. It's negative where the step releases energy. The product is the minimum in which this path ends, and may not be the lowest.", "eV": {"r²SCAN+rVV10": 0.25, "HSE06-D3(BJ)": 0.31, "rev-vdW-DF2": 0.24, "RPBE": 1.05}, "agreement": "The slab's 3 methods with dispersion agree on the sign, and span 0.07 eV, or 28% of r²SCAN+rVV10's value. RPBE, without dispersion, has the same sign as r²SCAN+rVV10.", "zero_point_term_to_add_eV": {"r²SCAN+rVV10": 0.05}}], "rate_constants": {"about": "log₁₀ of rates in s⁻¹ over one saddle at one site, by harmonic transition-state theory. Each takes its method's energies, and r²SCAN+rVV10's quantum vibrations of the atoms that the zero-point terms cover, with those under 50 cm⁻¹ raised to that. The spread is that of the methods with dispersion. It isn't the whole error, since tunnelling, other paths, anharmonic motion and the other atoms' entropy are left out. None is given where a barrier is too low for the theory, or from a molecule that the method binds by under 3kT. They haven't been checked against measurements, and aren't rates of growth or etching.", "tables": [{"of": "From the gas over the saddle. It's for a free site and an ideal gas at 1 Torr, and holds while adsorbed molecules mostly desorb again. None is given where they would mostly fill the site.", "rates": [{"celsius": 25, "log10_per_second": {"r²SCAN+rVV10": -22.4, "HSE06-D3(BJ)": -23.5, "rev-vdW-DF2": -20.0, "RPBE": -35.5}, "spread_in_decades": 3.5}, {"celsius": 250, "log10_per_second": {"r²SCAN+rVV10": -11.6, "HSE06-D3(BJ)": -12.2, "rev-vdW-DF2": -10.2, "RPBE": -19.0}, "spread_in_decades": 2.0}, {"celsius": 600, "log10_per_second": {"r²SCAN+rVV10": -5.7, "HSE06-D3(BJ)": -6.0, "rev-vdW-DF2": -4.9, "RPBE": -10.1}, "spread_in_decades": 1.1}]}, {"of": "From the adsorbed complex over the saddle. The molecule can desorb instead, so this doesn't rank gases by how readily they react.", "rates": [{"celsius": 25, "log10_per_second": {"r²SCAN+rVV10": -16.4, "HSE06-D3(BJ)": -17.4, "rev-vdW-DF2": -13.7, "RPBE": null}, "spread_in_decades": 3.7}, {"celsius": 250, "log10_per_second": {"r²SCAN+rVV10": -4.7, "HSE06-D3(BJ)": -5.3, "rev-vdW-DF2": null, "RPBE": null}}]}, {"of": "Backwards from the path's end over the saddle.", "rates": [{"celsius": 25, "log10_per_second": {"r²SCAN+rVV10": -7.4, "HSE06-D3(BJ)": -7.3, "rev-vdW-DF2": -5.1, "RPBE": -7.0}, "spread_in_decades": 2.3}, {"celsius": 250, "log10_per_second": {"r²SCAN+rVV10": 1.5, "HSE06-D3(BJ)": 1.5, "rev-vdW-DF2": 2.8, "RPBE": 1.7}, "spread_in_decades": 1.3}, {"celsius": 600, "log10_per_second": {"r²SCAN+rVV10": 6.2, "HSE06-D3(BJ)": 6.3, "rev-vdW-DF2": 7.0, "RPBE": 6.4}, "spread_in_decades": 0.8}]}]}, "notes": ["A separate search over sites and conformers found no product of this equation alone that lies more than 0.05 eV below this path's."], "states": {"about": "All of these are r²SCAN+rVV10's, unless a key names another method. An atom's number is its place in the cell, and a bonded neighbour is any atom within about 1.3 times the sum of the covalent radii, which at a saddle can be a mere contact. Energies count from the surface before the step, with any arriving gas far away. An imaginary wavenumber is from DFT's curvature along a direction that the optimiser's model gave, so its size is roughly a lower limit. Stiff vibrations are the harmonic ones above 1300 cm⁻¹, of the atoms around the reacting bonds alone. A slab's gap and edges are those of the whole thin slab at its k-points, surface states and underside included, so they aren't the material's own. Those points omit Γ, so they can overstate even the slab's gap, and serve only to compare states. Where a molecule has no bound empty level, its LUMO is a state of its box. The dipole is the whole cell's, and is positive where its positive end is on top. Bader's charges are left out where their basins were doubtful, and on a slab with covalent bonds between like atoms, where their signs can mislead. Hirshfeld's are on another scale, and are usually several times smaller. ", "in_order": [{"state": "the surface before the step", "is": "a minimum", "lengths_Å": {"Si49–Ge41": 2.39}, "bonded_neighbours_Å": {"Ge41": "Si49 2.39, Si50 2.39, Si37 2.40, Si34 2.40", "Si49": "Cl73 2.05, Ge41 2.39, Ge48 2.39, Si52 2.41"}, "hirshfeld_charges_e": {"Ge41": -0.03, "Si49": 0.11}, "gap_eV": {"r²SCAN+rVV10": 1.51, "HSE06-D3(BJ)": 1.95}, "band_edges_from_the_vacuum_eV": {"r²SCAN+rVV10": {"highest_filled": -6.16, "lowest_empty": -4.65}, "HSE06-D3(BJ)": {"highest_filled": -6.48, "lowest_empty": -4.54}}, "dipole_e_Å": -0.63}, {"state": "the arriving gas", "is": "a molecule of HCl", "lengths_Å": {"Cl81–H82": 1.28}, "stiff_vibrations_per_cm": [2979], "bonded_neighbours_Å": {"Cl81": "H82 1.28", "H82": "Cl81 1.28"}, "hirshfeld_charges_e": {"Cl81": -0.11, "H82": 0.11}, "homo_lumo_gap_eV": {"r²SCAN+rVV10": 7.79, "HSE06-D3(BJ)": 8.3}}, {"state": "the adsorbed complex", "is": "a minimum off the path, the lowest that was found with the gas whole, which may lie at another site", "energy_eV": -0.17, "lengths_Å": {"Cl81–H82": 1.28, "H82–Cl75": 2.78, "H82–Cl78": 2.87}, "stiff_vibrations_per_cm": [2929], "bonded_neighbours_Å": {"Cl75": "Si51 2.06", "Cl78": "Si54 2.06", "Cl81": "H82 1.28", "H82": "Cl81 1.28"}, "hirshfeld_charges_e": {"Cl75": -0.08, "Cl78": -0.08, "Cl81": -0.12, "H82": 0.07}, "gap_eV": {"r²SCAN+rVV10": 1.5, "HSE06-D3(BJ)": 1.94}, "dipole_e_Å": -0.82}, {"state": "the path's start", "is": "a minimum", "energy_eV": 0.22, "lengths_Å": {"Si49–Cl81": 3.76, "Ge41–H82": 3.35, "Cl81–H82": 1.3, "Si49–Ge41": 2.41}}, {"state": "the saddle", "is": "a saddle", "energy_eV": 1.52, "lengths_Å": {"Si49–Cl81": 2.94, "Ge41–H82": 1.76, "Cl81–H82": 1.83, "Si49–Ge41": 2.78}, "angles_deg": {"H82–Cl81–Si49": 33, "Ge41–Si49–Cl81": 72, "Cl81–H82–Ge41": 141, "Si49–Ge41–H82": 37}, "imaginary_wavenumber_per_cm": 473, "bonded_neighbours_Å": {"Ge41": "H82 1.76, Si50 2.38, Si37 2.39, Si34 2.42, Si49 2.78", "Si49": "H82 1.72, Cl73 2.04, Si52 2.39, Ge48 2.39, Ge41 2.78", "Cl81": "Si54 2.72", "H82": "Si49 1.72, Ge41 1.76"}, "hirshfeld_charges_e": {"Ge41": 0.05, "Si49": 0.16, "Cl81": -0.15, "H82": -0.04}, "gap_eV": {"r²SCAN+rVV10": 1.49, "HSE06-D3(BJ)": 1.94}, "dipole_e_Å": -0.69, "other_bonds_since_the_reactants": "Si54–Cl81 formed"}, {"state": "the path's end", "is": "a minimum", "energy_eV": 0.25, "lengths_Å": {"Si49–Cl81": 2.06, "Ge41–H82": 1.54, "Cl81–H82": 2.61, "Si49–Ge41": 3.51}, "stiff_vibrations_per_cm": [2004], "bonded_neighbours_Å": {"Ge41": "H82 1.54, Si37 2.37, Si34 2.37, Si50 2.38", "Si49": "Cl81 2.06, Cl73 2.08, Si52 2.41, Ge48 2.47", "Cl81": "Si49 2.06", "H82": "Ge41 1.54"}, "hirshfeld_charges_e": {"Ge41": 0.03, "Si49": 0.19, "Cl81": -0.07, "H82": -0.09}, "gap_eV": {"r²SCAN+rVV10": 1.58, "HSE06-D3(BJ)": 2.03}, "dipole_e_Å": -0.65}]}, "structures": {"about": "Positions in Å of the reacting groups and the atoms that hold them, with the vacuum along +z. The minima and saddles are r²SCAN+rVV10's. The slab is periodic in its plane, so two bonded atoms may be printed a cell apart.", "the path's start": "Si34 2.70 8.17 12.54; Si37 5.42 5.45 12.25; Ge41 4.13 6.73 13.86; Ge48 1.42 4.03 13.74; Si49 3.28 4.80 15.03; Si50 6.07 7.63 14.94; Si52 5.01 3.15 14.89; Si54 -0.61 8.69 14.95; Cl73 2.83 4.88 17.03; Cl81 2.55 8.11 16.65; H82 3.83 8.23 16.84", "the saddle": "Si34 2.66 8.20 12.47; Si37 5.46 5.37 12.22; Ge41 4.24 6.82 13.68; Ge48 1.41 3.98 13.76; Si49 3.26 4.65 15.12; Si50 6.03 7.69 14.99; Si52 5.08 3.11 14.89; Si54 -0.56 8.73 15.05; Cl73 3.08 4.74 17.15; Cl81 1.38 6.88 15.49; H82 3.00 6.33 14.82", "the path's end": "Si34 2.69 8.22 12.38; Si37 5.47 5.43 12.18; Ge41 4.19 6.84 13.59; Ge48 1.40 3.94 13.94; Si49 3.07 4.29 15.72; Si50 5.97 7.66 14.96; Si52 5.06 3.13 15.00; Si54 -0.50 8.62 14.89; Cl73 2.67 2.94 17.25; Cl81 3.01 6.04 16.79; H82 3.26 5.78 14.21"}, "run_times": ["r²SCAN+rVV10 relaxation in VASP, with the learned potential PET-MAD choosing the steps (80 atoms): 629 s on 16 vCPUs (AMD EPYC).", "r²SCAN+rVV10 single point in VASP, after a rough start in RPBE, 10 runs (80 to 82 atoms): 257 to 1,041 s each on 32 vCPUs (AMD EPYC, Intel Xeon).", "search for the step's paths with the learned potential PET-MAD and D3(BJ) (82 atoms): 1,347 s on 16 vCPUs (AMD EPYC).", "starts for a second search with the learned potential PET-MAD and D3(BJ) (82 atoms): 167 s on 8 vCPUs (Intel Xeon).", "searches for saddles and their ends with a learned potential, and not DFT (82 atoms): 56 s on one shared H100.", "single points on a second search's paths with the learned potential PET-MAD and D3(BJ) (82 atoms): 56 s on 4 vCPUs (AMD EPYC).", "r²SCAN+rVV10 relaxation in VASP, with the learned potential PET-MAD choosing the steps, 6 runs (80 to 82 atoms): 301 to 670 s each on 32 vCPUs (AMD EPYC, Intel Xeon).", "r²SCAN+rVV10 relaxation of a molecule in VASP, with the learned potential PET-MAD choosing the steps (2 atoms): 57 s on 8 vCPUs (AMD EPYC).", "r²SCAN+rVV10 single point of a molecule in VASP, after a rough start in RPBE (2 atoms): 91 s on 8 vCPUs (AMD EPYC).", "r²SCAN+rVV10 search for saddles and their ends in VASP, with the learned potential PET-MAD choosing the steps (82 atoms): 12,556 s on 32 vCPUs (Intel Xeon).", "search for the lowest product with the learned potential PET-MAD and D3(BJ) (82 atoms): 228 s on 16 vCPUs (AMD EPYC).", "first guesses at the step's saddles with the learned potential PET-MAD and D3(BJ) (82 atoms): 267 s on 16 vCPUs (AMD EPYC).", "relaxations with a learned potential, and not DFT (82 atoms): 38 s on one shared H100.", "checks of the proposed structures with the learned potential PET-MAD and D3(BJ) (82 atoms): 18 s on 8 vCPUs (AMD EPYC).", "rev-vdW-DF2 single point of a molecule in VASP, after a rough start in RPBE (2 atoms): 48 s on 8 vCPUs (AMD EPYC).", "RPBE single point of a molecule in VASP, after a rough start in RPBE (2 atoms): 26 s on 8 vCPUs (AMD EPYC).", "HSE06-D3(BJ) single point of a molecule in VASP, after a rough start in RPBE (2 atoms): 37 s on 8 vCPUs (AMD EPYC).", "rev-vdW-DF2 single point in VASP, after a rough start in RPBE, 4 runs (80 to 82 atoms): 303 to 479 s each on 16 vCPUs (AMD EPYC).", "RPBE single point in VASP, after a rough start in RPBE, 4 runs (80 to 82 atoms): 148 to 257 s each on 16 vCPUs (AMD EPYC).", "HSE06-D3(BJ) single point in VASP, after a rough start in RPBE, 4 runs (80 to 82 atoms): 1,641 to 4,740 s each on 32 vCPUs (AMD EPYC, Intel Xeon).", "r²SCAN+rVV10 force constants by finite differences in VASP, 4 runs (80 to 82 atoms): 3,874 to 8,981 s each on 32 vCPUs (AMD EPYC, Intel Xeon).", "r²SCAN+rVV10 force constants by finite differences in VASP (2 atoms): 359 s on 8 vCPUs (AMD EPYC)."]}